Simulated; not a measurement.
{"formula": "SnO2", "space_group": "P4_2/mnm", "property": "quasiparticle band gap", "method": {"name": "G₀W₀ from r²SCAN, without phonons or spin–orbit coupling, but for the values that name the coupling", "program": "dft", "known_error": "In our tests on 25 oxides such as SnO₂, CaO and LaAlO₃, G₀W₀ from r²SCAN missed 12 measured band gaps by 0.4 eV on average, either way, and lay 0.3 above 13 edges of absorption."}, "notes": ["For the gap with spin–orbit coupling, each band edge is moved as the coupling moves it in r²SCAN.", "Excitons absorb light below this gap: by some tens of meV in a covalent semiconductor, by up to several tenths of an eV in an oxide, and by 1 to 4 eV where molecular ions or separate groups, such as NO₂⁻ or VO₄³⁻, hold them.", "The DFT code gives the quasiparticle levels, and our own scripts extrapolate them in plane waves and k-points and interpolate them onto a denser mesh of k-points."], "structure": {"cell": {"a": 4.76, "c": 3.201}, "sites": [["Sn", "2a", 0, 0, 0], ["O", "4f", 0.3059, 0.3059, 0]], "relaxed_in": "r²SCAN", "starting_structure": "a measured one from the Crystallography Open Database"}, "values": {"band_gap_eV": 3.31, "gap_type": "direct", "valence_top_at": "Γ", "conduction_bottom_at": "Γ", "least_direct_gap_eV": 3.31, "numerical_error_eV": 0.06, "quasiparticle_weight_at_valence_top": 0.77, "quasiparticle_weight_at_conduction_bottom": 0.84, "gap_between_the_same_states_in_r²SCAN_eV": 1.77, "gap_between_the_same_states_with_bare_exchange_eV": 11.3, "band_gap_with_spin_orbit_eV": 3.31, "least_direct_gap_with_spin_orbit_eV": 3.31}, "measured": ["The measured band gap is about 3.59 eV, with the exciton binding energy added, at an unstated temperature, by two-photon absorption, taken here to be of the form with space group P4_2/mnm (assessed by Schleife et al., Physical Review B, 2011).", "A measured gap includes the effects of vibrations and of spin–orbit coupling, which usually narrow it, and an optical one is lower again by the exciton's binding. Where the gap is indirect, a value that isn't said to be direct or indirect may be the lowest direct gap.", "Measured: band gap 3.5 eV (approximate).", "Measured: band gap 3.7 eV (rutile, 0 K).", "Measured: band gap 3.7 eV (rutile).", "Measured: band gap 3.5 eV (rutile)."], "ground_state": {"method": "r²SCAN", "program": "dft", "energy_above_hull_meV_per_atom": 0, "band_gap_eV": 1.77, "band_gap_with_spin_orbit_eV": 1.77, "magnetic_order": "none"}, "notes_on_the_results": {"notes": ["On 175 k-points, with the screening and the empty bands cut off at 100 eV, G₀W₀'s gap is an unconverged 2.90 eV. Extrapolating the mesh, from 45 and 175 points, changes that by 0.00 eV. Extrapolating the basis, by runs with harder PAW files and cutoffs of up to 400 eV on a coarser mesh, and by a remainder that is fitted to higher cutoffs in small cells, changes it by +0.41 eV. The numerical error is about ±0.06 eV, mostly from the basis.", "Spin–orbit coupling changes r²SCAN's gap by under 0.02 eV."]}, "run_times": {"this_property": ["G₀W₀@r²SCAN quasiparticle energies with their ground state, 6 runs (6 atoms): from 32 s (8 k-points, 191 bands, 100 eV screening cutoff) to 24 min (8 k-points, 1,351 bands, 400 eV screening cutoff) on 4 vCPUs (Intel Xeon), summing to 41 min.", "r²SCAN single point with band energies (6 atoms, 175 k-points, bands at 32 k-points): 2 s on 4 vCPUs (Intel Xeon).", "r²SCAN+SOC single point with band energies (6 atoms, 175 k-points, with a search for the band edges): 13 s on 16 vCPUs (Intel Xeon).", "Together these used 2.8 vCPU-hours."]}}